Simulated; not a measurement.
{"formula": "PbMnO3", "space_group": "C2/c", "property": "effective masses", "method": {"name": "r²SCAN+U without spin–orbit coupling or phonons, as the bare bands' conductivity masses, averaged over each edge's carriers at 300 K", "program": "The DFT code and BoltzTraP2 26.3.1"}, "notes": ["A carrier's mass is the harmonic mean over directions.", "The distance to the next band is the least at one k-point, among the states within 0.1 eV of the edge.", "Spin–orbit coupling on its heavy atoms can change the masses markedly.", "The moments are held in their order, which a real crystal may have lost at 300 K. Another order, even of nearly the same energy, can halve or double a heavy mass.", "These masses can depend strongly on the U, and with the same U two codes differed by a quarter in one of our tests. Real carriers in such a crystal may hop as small polarons, which are left out.", "Coordinates of k are in the reciprocal axes of the conventional cell.", "The remaining notes are on the crystal's structure and ground state.", "A real form can lie above another if it is made at high pressure or temperature. DFT can also misrank two forms, as r²SCAN puts rutile above anatase, and hcp Co above bcc.", "In our tests on oxides, the gap in r²SCAN with a U missed measured ones by 0.5 eV on average, and was about as often too wide as too narrow.", "r²SCAN+U can choose the wrong magnetic order, or give one to a crystal that really has none."], "caution": "Some of these results are doubtful; see the notes after them.", "values": {"electron_mass_mₑ": 6.6, "electron_masses_by_direction_mₑ": {"along b": 5.6, "at 7° from c": 5.7, "at 7° from the normal to the bc plane": 9.9}, "electron_density_of_states_mass_mₑ": 8.8, "effective_density_of_conduction_states_at_300_K_per_cm3": 6.5e+20, "conduction_bottom_at": "zone-boundary point k = (0.5, 0.5, 0)", "distance_to_the_next_conduction_band_of_its_spin_eV": 0.03, "hole_mass_mₑ": 1.7, "hole_masses_by_direction_mₑ": {"along b": 1.2, "along a": 1.4, "normal to the ab plane": 4.7}, "hole_density_of_states_mass_mₑ": 3.5, "effective_density_of_valence_states_at_300_K_per_cm3": 1.6e+20, "valence_top_at": "zone-boundary point k = (0, 1, 0.5)", "distance_to_the_next_valence_band_of_its_spin_eV": 0.0}, "structure": {"cell": {"a": 5.488, "b": 9.525, "c": 13.564, "beta": 91.44}, "sites": [["Pb", "4e", 0, 0.0049, 0.25], ["Pb", "8f", -0.0005, 0.3313, 0.5853], ["Mn", "4a", 0, 0, 0], ["Mn", "8f", 0.0121, 0.3368, 0.1566], ["O", "4e", 0, 0.4842, 0.25], ["O", "8f", 0.0361, 0.17, 0.0761], ["O", "8f", 0.2109, 0.0806, 0.9064], ["O", "8f", 0.2171, 0.4231, 0.4333], ["O", "8f", 0.2215, 0.2632, 0.2584]], "relaxed_in": "r²SCAN+U (U = 1.7 eV on Mn)", "starting_structure": "a calculated one from the Materials Project"}, "ground_state": {"method": "r²SCAN+U", "program": "dft", "energy_above_hull_meV_per_atom": 91, "magnetic_order": "antiferromagnetic"}, "notes_on_the_results": {"notes": ["The valence band comes within 0.02 eV of its top at the zone-boundary point k = (0.5, 0.5, 0) too.", "The remaining notes are on the crystal's structure and ground state.", "The crystal lies 91 meV per atom above another structure of this formula, one from Alexandria in space group R-3.", "In rougher runs, whose k-points may differ, another magnetic order lies only 1.4 meV per Mn above the one that is given, and has a gap in r²SCAN+U that is about 0.3 eV narrower."], "on_the_method": {"known_error": "We have no test on magnets or on bands as narrow as its electrons', whose masses depend strongly on the functional and the U, and whose real carriers often hop as small polarons."}}, "run_times": {"this_property": ["r²SCAN+U single point with band energies, 6 runs (30 atoms, 120 k-points, spin-polarised): from 45 s (bands at 74 k-points) to 2.7 min (bands at 320 k-points) on 16 vCPUs (AMD EPYC), summing to 11 min.", "BoltzTraP2, band interpolation and Boltzmann transport (30 atoms, 20 bands, 593 irreducible k-points): 9 s on 4 vCPUs (AMD EPYC).", "Together these used 3.0 vCPU-hours."]}}